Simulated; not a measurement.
{"formula": "ZnS", "space_group": "P6_3mc", "property": "the gap in a hybrid made for molecules, with unscreened exchange at long range", "method": {"name": "a long-range corrected hybrid, starting from the crystal as relaxed in r²SCAN", "program": "dft", "settings": {"hybrid": "LC-wPBE"}, "run_in": "LC-ωPBE", "as_run": ["The DFT code calculated the crystal as relaxed in r²SCAN, with no atom moved, in LC-ωPBE, which has no exact exchange at short range and 100% at long range, on PBE."], "in_general": "CAM-B3LYP (Yanai et al., 2004) and LC-ωPBE (Vydrov and Scuseria, 2006) lack a crystal's screening. Spin–orbit coupling and zero-point motion are left out. Allowing for those, in our tests CAM-B3LYP's gaps were 1 to 3 eV too wide in semiconductors and main-group oxides, and LC-ωPBE's 4 to 5, reaching 5 and 7 with partly filled d shells. CAM-B3LYP was within about 1 eV in alkali halides and alkaline-earth fluorides. The DFT code gives the levels and the moments. Our own scripts find the band edges, taking levels between the k-mesh's points from a like hybrid of shorter range."}, "notes": ["The DFT code calculated the crystal as relaxed in r²SCAN, with no atom moved, in LC-ωPBE, which has no exact exchange at short range and 100% at long range, on PBE."], "structure": {"cell": {"a": 3.806, "c": 6.245}, "sites": [["Zn", "2b", "1/3", "2/3", 0], ["S", "2b", "1/3", "2/3", 0.3743]], "relaxed_in": "r²SCAN", "starting_structure": "a measured one from the Crystallography Open Database"}, "values": {"band_gap_by_LC-ωPBE_in_eV": 8.35}, "notes_on_the_results": {"notes": ["Band gap (LC-ωPBE): 8.35 eV, direct, at Γ. r²SCAN's own gap is 2.78 eV, and direct."]}, "run_times": {"this_calculation": ["LC-ωPBE single point (4 atoms, 144 k-points): 11 s on 16 vCPUs (Intel Xeon)."]}}